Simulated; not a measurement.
{"formula": "Ti3GeC2", "space_group": "P6_3/mmc", "property": "the bulk modulus, at the volume where the RPA's energy is least", "method": {"name": "the RPA on the bulk modulus, starting from the crystal as relaxed in r²SCAN", "program": "VASP 6.6.1; our DFT code", "by_quantity": ["bulk modulus: RPA"], "in_general": "Exact exchange plus correlation in the random-phase approximation (RPA), on r²SCAN's orbitals, at five volumes, without vibrations. The ground state's own method gives the curve's shape. Against measurements listed by Goldzak et al. (2022) and Levämäki et al. (2014), it missed on average by 2% for seven simple insulators, 4% for ten nonmagnetic transition metals and 7% for five soft metals. r²SCAN missed by 3, 8 and 6%. VASP gives the exchange and correlation energies, or our DFT code for a soft metal, and in a check the other repeats them. Our own scripts choose the cells, combine and extrapolate the runs, and fit the curve.", "caveats": ["The error is judged from the energies' scatter and their changes with the settings, and from the error of the volume, on which a modulus depends steeply. It leaves out the RPA's own error."]}, "notes": ["VASP calculated the energy by the RPA, with exact exchange, on r²SCAN's orbitals, at 10.04, 11.10, 12.27, 13.56 and 14.98 Å³ per atom. The cell's shape changes as it does under a slight pressure in r²SCAN. At each volume, r²SCAN relaxed the atoms.", "The error is judged from the energies' scatter and their changes with the settings, and from the error of the volume, on which a modulus depends steeply. It leaves out the RPA's own error. The calculations went as far as 36 k-points."], "structure": {"cell": {"a": 3.09, "c": 17.803}, "sites": [["Ti", "2a", 0, 0, 0], ["Ti", "4f", "1/3", "2/3", 0.1328], ["Ge", "2b", 0, 0, 0.25], ["C", "4f", "1/3", "2/3", 0.572]], "relaxed_in": "r²SCAN", "starting_structure": "a calculated one from the Materials Project"}, "values": {"bulk_modulus_by_the_RPA_in_GPa": 184}, "notes_on_the_results": {"notes": ["Bulk modulus by the RPA: 184 ± 15 GPa, at zero pressure and without vibrations. That is at 12.23 Å³ per atom, where its energy is least.", "From the same cells r²SCAN gives 187 GPa, at its own 12.27 Å³ per atom. The two methods' own moduli differ by no more than the error, so this doesn't settle which is the larger.", "At those volumes the RPA's energy lies 318, 71, 0, 67 and 240 meV per atom above the lowest of them, and r²SCAN's figures are 334, 77, 0, 66 and 239.", "r²SCAN's curve is scaled and tilted to fit the RPA's energies, which scatter about it by 0.5 meV per atom. The symmetry is kept, so nothing here tests whether the crystal is stable."], "on_the_method": {"uncertainty_of_the_calculation": {"bulk modulus": "14 GPa"}}}, "run_times": {"this_calculation": ["Our DFT code, r²SCAN relaxation in a fixed cell, 7 runs (12 atoms, 768 k-points): from 12 s to 17 s (both of those: 3 steps) on 16 vCPUs, summing to 97 s."]}}